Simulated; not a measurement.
{"formula": "Co2TiAl", "space_group": "Fm-3m", "property": "surface energy and work function", "of": {"face": "(1 0 0)", "termination": "half a plane of Co, with TiAl at 1.42 Å beneath it as cut"}, "method": {"name": "r²SCAN on a slab", "program": "dft", "known_error": "In our r²SCAN tests on four faces of Fe and Ni, work functions were 0.25 to 1.0 eV too low, and Fe's mean surface energy matched measurement; other magnets' are untested."}, "notes": ["Those differ slightly, which adds to the error of any difference between the runs, and can by itself fail a check.", "The slab was started in the crystal's magnetic order, and no other was tried at the face.", "The surface stress is rough: in our test on one face of a metal, it went from 0.8 to 1.9 N/m with the mesh and the thickness.", "The moments are sizes, for each element's outermost atoms, however deep those lie. Each is within a sphere whose radius is about 0.4 of its atom's shortest bond, so a change in that bond at the face changes the value by that alone.", "The cut leaves half of one plane on each side, and a face that ends in a whole plane can have very different values.", "The slab is bare and stoichiometric. A learned potential (PET-OMat) chose its cut and starting positions, from which r²SCAN relaxed it. A reconstruction may have been missed, and no other thickness was tried.", "The remaining notes are on the crystal's structure and ground state.", "r²SCAN can give a metal moments that are too large, or that the real one lacks, and can choose the wrong order."], "caution": "The crystal's structure or ground state is in some doubt; see the notes after the results.", "values": {"surface_energy_J_per_m2": 3.03, "work_function_eV": 4.29, "tensile_surface_stress_averaged_over_directions_N_per_m": 2.9, "outer_atoms_move_out_from_slab_middle_A": {"Co": -0.14}, "moment_within_spheres_of_topmost_atoms_μB": {"Co": 1.42}, "their_moment_within_spheres_in_the_crystal_μB": {"Co": 1.11}}, "structure": {"cell": {"a": 5.82}, "sites": [["Co", "8c", 0.25, 0.25, 0.25], ["Ti", "4a", 0, 0, 0], ["Al", "4b", 0.5, 0.5, 0.5]], "relaxed_in": "r²SCAN", "starting_structure": "a calculated one from the Materials Project", "slab": {"atoms": 32, "thickness_A": 11.4, "surface_cell": {"a": 5.88, "b": 5.88, "gamma": 90.0}}}, "ground_state": {"method": "r²SCAN", "program": "dft", "energy_above_hull_meV_per_atom": 0, "magnetic_order": "antiferromagnetic"}, "notes_on_the_results": {"notes": ["The cut breaks 23.1 Co–Al (2.52 Å), 23.1 Co–Co (2.85 to 2.94 Å), 23.1 Co–Ti (2.52 Å) and 11.6 Ti–Al (2.85 Å) bonds per nm², for the two new faces together.", "Another cut of this face gives 2.94 J/m², as the mean of its two sides.", "The remaining notes are on the crystal's structure and ground state.", "In its magnetic order, a distortion strains the crystal by up to 2.2%, which is averaged out in the structure that is given."]}, "run_times": {"this_property": ["The learned potential PET-OMat, first guess at the structure, which DFT may not use (8 atoms): 9 s on 4 vCPUs (AMD EPYC).", "The learned potential PET-OMat, screening and relaxations of candidate slabs, 3 runs (at most 96 atoms): from 35 s (1 face) to 88 s (7 faces) on 16 vCPUs (AMD EPYC), summing to 2.8 min.", "r²SCAN relaxation in a fixed cell, 4 runs (spin-polarised, cell with vacuum): from 24 s (16 atoms, 81 k-points, 5 steps) to 2.3 min (32 atoms, 54 k-points, 6 steps) on 16 vCPUs (AMD EPYC), summing to 4.6 min.", "r²SCAN single point, 11 runs (spin-polarised): from 13 s (8 atoms, 2,028 k-points) to 5.4 min (32 atoms, 104 k-points, cell with vacuum) on 16 vCPUs, summing to 18 min.", "r²SCAN relaxation in a fixed cell (64 atoms, 27 k-points, spin-polarised, cell with vacuum, 5 steps): 33 min on 16 vCPUs (AMD EPYC).", "r²SCAN relaxation in a fixed cell (32 atoms, 54 k-points, spin-polarised, cell with vacuum, 5 steps): 32 min on 32 vCPUs (AMD EPYC).", "r²SCAN relaxation in a fixed cell, with its SCF unconverged (32 atoms, 54 k-points, spin-polarised, cell with vacuum): 14 min on 16 vCPUs (AMD EPYC).", "Together these used 36 vCPU-hours.", "These runs were for 6 cuts of its faces together."]}}